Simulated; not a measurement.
{"formula": "ZrTe4", "space_group": "P4/mcc", "property": "phonon-limited electrical resistivity", "method": {"name": "Harmonic phonons and their coupling to the electrons by linear response in PBEsol, with spin–orbit coupling, and then the Boltzmann equation, whose result our own script scales to the converged plasma energy", "program": "dft", "known_error": "In our tests on 16 heavy metals it gave 0.6 to 1.3 times the measured resistivities, and typically 0.85 times."}, "notes": ["The mesh of phonons stands for a supercell 12 Å wide. The electrons' smearing of 0.4 eV, with which the phonons were calculated, can hide a weak charge-density wave. For the sums over the Fermi surface, the phonons and their coupling were interpolated onto a much denser mesh.", "The resistivity that is given without an axis is the inverse of the conductivity's mean over directions, the mean free path is a mean too, and the plasma energy a root mean square.", "In our tests on 19 superconductors, which were without spin–orbit coupling, λ in PBEsol missed the value inferred from experiment by a factor of 1.4 on average.", "It's in PBEsol since we don't run r²SCAN's linear response with spin–orbit coupling."], "caution": "Some of these results are doubtful; see the notes after them.", "values": {"resistivity_300K_microohm_cm": 67, "resistivity_by_axis_300K_microohm_cm": {"a": 72, "c": 59}, "resistivity_rise_300K_percent_per_K": 0.35, "resistivity_77K_microohm_cm": 13, "resistivity_of_8nm_wire_along_best_of_three_axes_300K_microohm_cm": 87, "current_weighted_mean_free_path_300K_nm": 7.9, "drude_lifetime_300K_fs": 14, "electronic_thermal_conductivity_by_wiedemann_franz_300K_W_per_m_K": 11, "plasma_energy_eV": 2.2, "plasma_energy_by_axis_eV": {"a": 2.0, "c": 2.7}, "root_mean_square_fermi_speed_1e6_m_per_s": 0.44, "states_of_both_spins_at_fermi_level_per_eV_per_atom": 0.31, "electron_phonon_coupling_lambda": 0.28, "transport_electron_phonon_coupling": 0.31, "phonon_energy_below_which_half_of_the_transport_coupling_lies_meV": 12, "phonon_energy_below_which_half_of_the_resistivity_at_77K_lies_meV": 9.2}, "structure": {"cell": {"a": 6.582, "c": 7.273}, "sites": [["Zr", "2a", 0, 0, 0.25], ["Te", "8m", 0.141, 0.3336, 0]], "relaxed_in": "r²SCAN+rVV10", "starting_structure": "a calculated one, made by putting other elements into a structure from the Materials Project or the Crystallography Open Database and relaxing it with the learned potential PET-OMat"}, "ground_state": {"method": "r²SCAN+rVV10", "program": "dft", "energy_above_hull_meV_per_atom": 19, "magnetic_order": "none"}, "notes_on_the_results": {"notes": ["The values aren't for the structure given, but for the one to which it relaxes again in PBEsol without dispersion forces or spin–orbit coupling, where its volume is 4.7% smaller.", "In μΩ cm, the resistivity is 1207 times the transport coupling, λ_tr, over the square of the plasma energy in eV, times 0.98 for how fully 300 K excites the phonons, and times 0.94 for the rest: the current favours the states that scatter least, and the bands change within kT of the Fermi level. The rise with temperature and the value at 77 K are by Ziman's formula, which at 77 K lay 10 to 80% above the full Boltzmann equation in our tests.", "The wire is a square one along c, the best of three directions at right angles, whose walls scatter every electron diffusely. Wires in other directions may differ: in our two tests on cubic metals, they gave up to 7% more in NiAl, and about twice as much in ReO₃.", "The mean free path isn't scaled to the converged plasma energy, and its convergence with the mesh for the Fermi surface wasn't checked. With an eighth of the points on the mesh for the Fermi surface, the resistivity comes out within 1%, and changes by up to 2% along single directions, and the wire's differs by 3%. The density of states on the mesh for the Fermi surface is 3% below the converged one, so λ is probably about as much too low. The figure that is given for the states at the Fermi level is the converged one, and not the mesh's. The phonons' own mesh wasn't refined. At q = (0, 0, 0.5), q = (0.5, 0, 0) and q = (0.5, 0.5, 0.5) in the reciprocal axes of the cell that is given, where a distortion would double the primitive cell, the phonons are merely interpolated, so an instability there could be missed."]}, "run_times": {"this_property": ["PBEsol single point, 2 runs (10 atoms): 7 s (36 k-points) and 22 s (288 k-points) on 4 vCPUs (Intel Xeon).", "PBEsol relaxation (10 atoms, 128 k-points, 8 steps): 31 s on 4 vCPUs (Intel Xeon).", "PBEsol+SOC DFPT electron–phonon coupling with its ground state, Boltzmann resistivity and Eliashberg equations (10 atoms, 108 k-points, 4-point q-mesh, 2,048-point fine k- and q-mesh): 2.2 h on 60 vCPUs (Intel Xeon).", "Together these used 130 vCPU-hours."]}}